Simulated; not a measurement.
{"formula": "RbMnTe2", "space_group": "I-4m2", "property": "electric field gradients and quadrupole couplings", "method": {"name": "r²SCAN+rVV10", "program": "dft", "known_error": "In our tests on 74 crystals, none a known magnet or with a U, 83 quadrupole couplings lay typically 10% from the measured ones, but small ones can be far off, and in four salts with nearly degenerate d orbitals Fe's Mössbauer splittings were mostly 1.6 to 3 times too large."}, "notes": ["The gradients are for atoms at rest. Vzz is the tensor's principal value of largest size. A coupling is the size of eQVzz/h, for the isotope's tabulated quadrupole moment Q (Stone, IAEA, INDC(NDS)-0833, 2021).", "Spin–orbit coupling is left out, which can move the gradients at and beside Te. In our tests it moved some heavy elements' by next to nothing, and Bi's in Bi₂Se₃ by over half.", "The gradients are those of the magnetic state, whose order, uneven filling of the orbitals or slight distortion can give a site a gradient or an asymmetry that the structure's symmetry forbids. Where it makes a site's atoms differ, the largest is given. An NQR line leaves out the hyperfine field of that order, which would split it.", "The remaining notes are on the crystal's structure and ground state.", "A real form can lie above another if it is made at high pressure or temperature. DFT can also misrank two forms, as r²SCAN puts rutile above anatase, and hcp Co above bcc.", "r²SCAN+rVV10 can give a metal moments that are too large, or that the real one lacks, and can choose the wrong order."], "caution": "Some of these results are doubtful; see the notes after them.", "values": {"sites": {"Rb": {"Vzz_1e21_V_per_m2": -1.09, "asymmetry": 0.0, "isotope": "87Rb", "quadrupole_coupling_size_MHz": 3.5, "highest_NQR_line_MHz": 1.75}, "Mn": {"Vzz_1e21_V_per_m2": 0.87, "asymmetry": 0.0, "Vzz_axis": "along c", "isotope": "55Mn", "quadrupole_coupling_size_MHz": 6.92, "highest_NQR_line_MHz": 2.08}, "Te": {"Vzz_1e21_V_per_m2": -5.09, "asymmetry": 0.44}}}, "structure": {"cell": {"a": 4.304, "c": 14.893}, "sites": [["Rb", "2a", 0, 0, 0], ["Mn", "2c", 0, 0.5, 0.25], ["Te", "4e", 0, 0, 0.3542]], "relaxed_in": "r²SCAN+rVV10", "starting_structure": "a calculated one from the Materials Project"}, "ground_state": {"method": "r²SCAN+rVV10", "program": "dft", "energy_above_hull_meV_per_atom": 138, "magnetic_order": "ferromagnetic"}, "notes_on_the_results": {"notes": ["By Löwdin's projections, Mn's d orbitals hold 5.38 electrons, and dxy + dx²−y² − (dxz + dyz)/2 − dz² is +0.02, with z along the axis of Vzz. These counts move charge from anions to cations, so they compare only between sites with like neighbours, and to about 0.03 electron. A positive imbalance makes Vzz more positive, but uneven p orbitals, which aren't counted, often outweigh it.", "At Rb and Te, a coarser mesh of k-points may change the gradient by up to a quarter, or by 0.04 × 10²¹ V/m² where it is small.", "The remaining notes are on the crystal's structure and ground state.", "Another structure of this formula, one from Alexandria in space group Pnma, lies 82 meV per atom below the crystal.", "The Mn ions lie on a symmetry axis and, by a rough count from the net moment, may have their d level partly filled, and no run started from a Jahn–Teller distortion that alternates from ion to ion. So r²SCAN+rVV10 could have missed a gap that needs such a distortion, or an order of the orbitals or charges."]}, "run_times": {"this_property": ["r²SCAN+rVV10 single point with electric field gradients, 2 runs (4 atoms, spin-polarised): 1.7 min (8,000 k-points) and 1.7 min (3,087 k-points) on 16 vCPUs.", "r²SCAN+rVV10 single point (4 atoms, 2,048 k-points, spin-polarised): 49 s on 16 vCPUs (AMD EPYC).", "Together these used 67 vCPU-minutes."]}}